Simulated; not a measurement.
{"formula": "SrNi2B2", "space_group": "Cmcm", "property": "electric field gradients and quadrupole couplings", "method": {"name": "r²SCAN", "program": "our DFT code", "known_error": "In our tests on 74 crystals, 83 quadrupole couplings of various elements lay typically 10% from the measured ones, and within 25% four times in five, though small ones can be far off."}, "notes": ["The gradients are for atoms at rest. Vzz is the tensor's principal value of largest size. A coupling is the size of eQVzz/h, for the isotope's tabulated quadrupole moment Q (Stone, IAEA, INDC(NDS)-0833, 2021).", "The gradient at Ni is less sure than the known error says. In our repeats of gradients over 0.3 × 10²¹ V/m² that passed our other checks, our DFT code's and VASP's sizes differed by over a quarter at 17 of 48 sites of Ni and 12 of 44 of Ir, against 4% of all others."], "caution": "Some of these results are doubtful; see the notes after them.", "values": {"sites": {"Sr": {"Vzz_1e21_V_per_m2": -14.9, "asymmetry": 0.12, "isotope": "87Sr", "quadrupole_coupling_size_MHz": 110, "highest_NQR_line_MHz": 18.3}, "Ni": {"Vzz_1e21_V_per_m2": 3.79, "asymmetry": 0.67, "isotope": "61Ni", "quadrupole_coupling_size_MHz": 14.9, "highest_NQR_line_MHz": 7.97}, "B": {"Vzz_1e21_V_per_m2": 1.83, "asymmetry": 0.15, "Vzz_axis": "along c", "isotope": "11B", "quadrupole_coupling_size_MHz": 1.8, "highest_NQR_line_MHz": 0.903}}}, "structure": {"cell": {"a": 6.135, "b": 4.742, "c": 10.313}, "sites": [["Sr", "4c", 0, 0.2082, 0.25], ["Ni", "8e", 0.204, 0, 0], ["B", "8f", 0, 0.3243, 0.5234]], "relaxed_in": "r²SCAN", "starting_structure": "a guess, made by putting other elements into another crystal's structure, and relaxing or resizing it with learned potentials"}, "ground_state": {"method": "r²SCAN", "program": "our DFT code", "energy_above_hull_meV_per_atom": 0, "magnetic_order": "none"}, "notes_on_the_results": {"notes": ["By Löwdin's projections, B's p orbital along the axis of Vzz holds 0.81 electrons, and the two across it 0.99 each on average. These counts move charge from anions to cations, so they compare only between sites with like neighbours, and to about 0.03 electron. So small an imbalance says little about the gradient.", "At Sr and Ni, a coarser mesh of k-points may change the gradient by up to a quarter, or by 0.04 × 10²¹ V/m² where it is small."]}, "run_times": {"this_property": ["Our DFT code, r²SCAN single point with electric field gradients, 2 runs (10 atoms): 12 s (1,280 k-points) and 22 s (2,592 k-points) on 16 vCPUs.", "Our DFT code, r²SCAN single point (10 atoms, 576 k-points): 36 s on 4 vCPUs (AMD EPYC).", "Together these used 11 vCPU-minutes."]}}